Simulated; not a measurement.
{"formula": "Ca3Ti2O7", "space_group": "Pbcn", "property": "orbital make-up of the electronic states", "method": {"name": "r²SCAN, with Löwdin's projections of the states", "program": "our DFT code", "known_error": "In our tests on 61 crystals, our DFT code and VASP agreed within 0.05 eV on a centre and 1 point on a share nine times in ten, but another choice of orbitals often changes a share by 10 to 60% of itself, and typically moves a centre by 0.1 eV, or by 0.3 for an early metal's d and 0.7 for a metal's p."}, "notes": ["Our DFT code projects the states on free atoms' orbitals, made orthogonal by Löwdin's method, and our own script averages over energy, so counts and shares are approximate.", "A shell's centre is the mean energy of the middle 80% of its filled states, over all its element's atoms, and its marks are the means around their 10% and 90% points. Its count includes its share of the bonds, so a formally empty shell has one too.", "What a shell has below the lowest energy that is counted, as in the 2s bands of N, O and F, is left out, so its count can be short.", "Energies are from the valence-band top, and states are counted down to −12 eV. A shell may have gaps between its marks, so its centre is a mean and needn't be a level. Weight in a distant band can pull a mark far out, and the centre too.", "The shares of the highest filled and the lowest empty state are means over any states that are degenerate with them. Those within 0.3 eV can differ, since a flatter band nearby can outweigh that state.", "The rest of the states lies in shells that aren't named, such as most elements' outer s, or in no orbital, as between the atoms. Most metals' empty p shells aren't projected on, so their neighbours' counts and shares take in part of that weight.", "The empty d shell of Ca is projected on for the shares, and not for the counts.", "The d shell of Ca is wide enough to take in part of the neighbours' states, so its weight in the filled states can be too high.", "The remaining notes are on the crystal's structure and ground state.", "The gap in r²SCAN is typically 20 to 30% too narrow, by our tests."], "structure": {"cell": {"a": 19.368, "b": 5.44, "c": 5.439}, "sites": [["Ca", "4c", 0, 0.245, 0.25], ["Ca", "8d", 0.1874, 0.2598, 0.2068], ["Ti", "8d", 0.0998, 0.2521, 0.7318], ["O", "4c", 0, 0.8155, 0.25], ["O", "8d", 0.0857, 0.4633, 0.0376], ["O", "8d", 0.1111, 0.04, 0.4594], ["O", "8d", 0.1978, 0.3119, 0.7671]], "relaxed_in": "r²SCAN", "starting_structure": "a calculated one from the Open Quantum Materials Database"}, "values": {"filled_shells": {"Ti 3d": {"electrons_per_atom": 2.0, "centre_eV": -2.99, "lower_mark_eV": -4.0, "upper_mark_eV": -1.4}, "O 2p": {"electrons_per_atom": 5.1, "centre_eV": -1.87, "lower_mark_eV": -3.7, "upper_mark_eV": -0.4}}, "shares_within_0.3_eV_of_the_valence_band_top_percent": {"O 2p": 95, "Ca 3d": 3, "Ti 3d": 1, "the rest": 2}, "shares_within_0.3_eV_of_the_conduction_band_bottom_percent": {"Ti 3d": 90, "O 2p": 7, "Ca 3d": 3, "the rest": 1}, "shares_of_the_highest_filled_state_percent": {"O 2p": 96, "Ca 3d": 3, "the rest": 1}, "shares_of_the_lowest_empty_state_percent": {"Ti 3d": 91, "O 2p": 5, "Ca 3d": 3}}, "ground_state": {"method": "r²SCAN", "program": "our DFT code", "energy_above_hull_meV_per_atom": 13, "magnetic_order": "none"}, "run_times": {"this_property": ["Our DFT code, r²SCAN single point with density of states, 2 runs (48 atoms, 75 k-points, 300-point k-mesh for the density of states): 96 s to 2.2 min each on 16 vCPUs.", "Of these, the runs added for the analysis of the shells (methods run: r²SCAN) used 35 vCPU-minutes.", "Of these, the runs added for the analysis of the band edges (methods run: r²SCAN) used 26 vCPU-minutes.", "A calculation may also rest on runs that weren't added for it."]}}